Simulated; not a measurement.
{"formula": "Zn5Te4S", "space_group": "Imm2", "property": "point defect", "of": {"defect": "S vacancy"}, "method": {"name": "r²SCAN+rVV10 supercell at one k-point, searched from several starting structures in PBEsol, corrected for its size, and set against HSE06's band edges", "program": "VASP 6.6.1, with our DFT code for the band edges and the permittivity, and pydefect 0.10.1 for the correction", "known_error": "Seven anion vacancies' levels were 0.6 eV from measured ones on average; formation energies were 0.5 eV off for Schottky and Frenkel pairs, nearly all in halides, and a like calculation of neutral oxygen vacancies was 0.8 eV off."}, "notes": ["Charges from +2 to 0 were calculated, in a supercell of 50 atoms whose images lie 10.3 Å apart. There, at one mean-value k-point, away from Γ, VASP relaxed seven defect structures with PBEsol, and then, with r²SCAN+rVV10, the best at each charge that the defect held. A relaxation stops, often at its first step in the second functional, once it is predicted to gain under 4 meV more in the first or 8 meV in the second, and that gain is counted. One that runs out of steps may have up to 50 meV left. The size correction (after Kumagai and Oba) uses a static permittivity of 10.1 to 10.5 by axis.", "The remaining notes are on the crystal's structure and ground state.", "The gap in r²SCAN+rVV10 is typically 20 to 30% too narrow, by our tests.", "With spin–orbit coupling a gap in r²SCAN+rVV10 is usually too narrow, so it needn't be nearer the real one than the gap without."], "caution": "Some of these results are doubtful; see the notes after them.", "values": {"host_band_gap_eV": 1.97, "stable_charges": null, "transition_levels": [{"charges": "+2/0", "above_valence_band_eV": 0.57, "below_conduction_band_eV": 1.4}], "formation_energy_with_fermi_level_at_valence_band_top_eV": {"+2": 0.5, "+1": 1.52, "0": 1.64}, "formation_energy_with_fermi_level_in_mid_gap_eV": 1.64, "growth_for_these_energies": {"favours_the_defect": "most", "chemical_potentials_from_elements_at_0_K_eV": {"S": -1.95}, "in_equilibrium_with": ["the phases into which the crystal would decompose, in its place", "elemental Zn", "solid ZnS from the Materials Project"]}, "opposite_growth": {"chemical_potentials_from_elements_at_0_K_eV": {"S": -0.88}, "in_equilibrium_with": ["the phases into which the crystal would decompose, in its place", "elemental Te", "solid ZnS from the Materials Project", "solid ZnTe from the Materials Project"], "adds_to_formation_energy_eV": 1.07}, "capture_of_a_carrier": {"charge_before": 1, "captures": "hole", "zero_phonon_line_eV": 1.02, "relaxation_energy_eV": 1.1, "mean_phonon_energy_meV": 10, "huang_rhys_factor": 112.1, "classical_barrier_to_nonradiative_capture_eV": 0.0, "emission_peak_if_radiative_eV": null, "emission_width_at_300_K_eV": null}}, "structure": {"cell": {"a": 4.204, "b": 21.059, "c": 5.909}, "sites": [["Zn", "2a", 0, 0, 0], ["Zn", "4d", 0, 0.2007, 0.0522], ["Zn", "4d", 0, 0.4113, 0.0535], ["Te", "4d", 0, 0.0953, 0.2894], ["Te", "4d", 0, 0.3048, 0.2916], ["S", "2b", 0, 0.5, 0.2928]], "relaxed_in": "r²SCAN+rVV10", "starting_structure": "a calculated one, made by putting other elements into a structure from the Materials Project or the Crystallography Open Database and relaxing it with the learned potential PET-OMat"}, "ground_state": {"method": "r²SCAN+rVV10", "program": "our DFT code", "energy_above_hull_meV_per_atom": 30, "magnetic_order": "none"}, "notes_on_the_results": {"notes": ["Aligned by the mean electrostatic potential, HSE06's valence-band top lies 0.25 eV below r²SCAN+rVV10's, and its conduction-band bottom 0.25 eV above r²SCAN+rVV10's, whose gap is 1.46 eV with the supercell's settings. These values leave out spin–orbit coupling, which narrows the ground state's gap by 0.16 eV. Unless it is said below, a deep level stays put while those edges move, so its depth changes by that edge's shift.", "The level (+2/0) takes more than one electron at once (negative U), and there the charge +1 lies 0.45 eV higher.", "At a charge of +2, its 4 nearest Zn (at first 2.34 to 2.43 Å away) move about 0.8 Å outwards. At a charge of 0, its 4 nearest Zn (at first 2.34 to 2.43 Å away) move by up to 0.6 Å outwards and 0.6 Å inwards.", "These energies put the crystal 30 meV per atom above its competing phases of other formulas, which is within the functional's error, so it is taken as level with them, which narrows the chemical potentials' range or fixes them.", "At a charge of +1 the defect can capture a hole from the valence-band top, which frees 1.02 eV. The atoms then move, by 10.7 amu^½ Å in mass-weighted distance, and give 1.10 eV to phonons, which is more than that, so it gives off no light. Of that relaxation, 0.07 eV is the correction for the cell's size, mostly for the ions' polarisation beyond it. The motion and its forces are only those within the cell. By the forces that set off that motion, the phonons' mean energy is 10 meV, and so the Huang–Rhys factor is 112. The two states' parabolas cross 0.00 eV up, which is the classical barrier to capture without light. Any error in HSE06's gap passes into these energies. This capture is at the level (+2/+1), 1.02 eV above the valence-band top and 0.95 eV below the conduction-band bottom. That isn't among the levels above, since the state at a charge of +1 misses being stable by 0.45 eV where it comes nearest. In that state, with one unpaired electron and 44% of the atoms' spin on two Zn, its 4 nearest Zn (at first 2.34 to 2.43 Å away) move by up to 0.7 Å outwards and 0.1 Å inwards. Stiff modes rule the phonons' mean energy, so the Huang–Rhys factor is a lower bound. In our tests in GaN, this method's emission peaks were 0.15 to 0.9 eV too low.", "No run was made at a negative charge, since the search stops where PBEsol shows no level of the defect's own for more electrons, so such a state isn't ruled out.", "A separate search, for the crystal's doping limits, found this defect lower, with a formation energy at the valence-band top of 3.14 eV at a charge of −1, 4.37 eV at −2 and 7.00 eV at −3. So which charges are stable isn't settled, nor is any level or energy that this undercuts. With the Fermi level at the conduction-band bottom, Te on S's site and a distant vacancy of Te together cost 0.9 eV less, so there this vacancy may turn into such a pair.", "These numbers aren't settled, and are only for information. The charges that came out stable are +2 and 0."]}, "run_times": {"this_property": ["Our DFT code, r²SCAN single point, 2 runs (10 atoms): 11 s (40 k-points) and 23 s (200 k-points) on 4 vCPUs (AMD EPYC).", "Our DFT code, r²SCAN single point with band energies, 3 runs (10 atoms): from 10 s (40 k-points, bands at 8 k-points) to 23 s (40 k-points, bands at 60 k-points) on 4 vCPUs, summing to 46 s.", "Our DFT code, HSE06 single point with band energies (10 atoms, 48 k-points, bands at 1 k-point): 91 s on 16 vCPUs (AMD EPYC).", "Our DFT code, r²SCAN DFPT Γ-point phonons, permittivity and Born charges with their ground state (10 atoms, 64 k-points, 432-point k-mesh for the density and further k-points of its own for the field's response): 7.2 min on 4 vCPUs (Intel Xeon Platinum 8488C).", "pydefect, finite-size charge corrections, 8 runs: 2 to 4 s each on 4 vCPUs, summing to 21 s.", "Its runs, timed or not, include those on the perfect crystal, and any on an element, but not those behind its hull of competing phases."]}}